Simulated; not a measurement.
{"formula": "ScSbO4", "space_group": "P2_1/c", "property": "spin–orbit splittings at the band edges", "method": {"name": "r²SCAN with spin–orbit coupling", "program": "dft", "known_error": "In our tests on 11 semiconductors with no atom heavier than tellurium, r²SCAN's split-off energies were typically 5% under the measured ones (in Carrier and Wei, arXiv:cond-mat/0403409), while its gaps are usually too narrow, and its spin splittings have had only one test against measurement (Sakano et al., arXiv:1205.3005)."}, "notes": ["The bands, and so the gap, were made self-consistent with spin–orbit coupling, with no atom moved.", "The crystal has an inversion, which with time reversal keeps every level twofold, so no band's spins are split.", "The remaining notes are on the crystal's structure and ground state.", "The gap in r²SCAN is typically 20 to 30% too narrow, by our tests."], "structure": {"cell": {"a": 5.707, "b": 4.729, "c": 5.656, "beta": 111.65}, "sites": [["Sc", "2a", 0, 0, 0], ["Sb", "2d", 0.5, 0, 0.5], ["O", "4e", 0.1703, 0.18, 0.3637], ["O", "4e", 0.3566, 0.7119, 0.6685]], "relaxed_in": "r²SCAN", "starting_structure": "a calculated one from the Open Quantum Materials Database"}, "values": {"r²SCAN_gap_without_the_coupling_eV": 3.0, "r²SCAN_gap_with_the_coupling_eV": 3.0, "valence_top_at": "Γ", "conduction_bottom_at": "Γ", "valence_spin_splitting_meV": 0, "valence_spin_splitting_coefficient_α_eV_Å": 0, "conduction_spin_splitting_meV": 0, "conduction_spin_splitting_coefficient_α_eV_Å": 0}, "ground_state": {"method": "r²SCAN", "program": "dft", "energy_above_hull_meV_per_atom": 0, "magnetic_order": "none"}, "notes_on_the_results": {"notes": ["Without the coupling, neither edge is a threefold level that lies clear of the other bands, so no split-off energy is given."]}, "run_times": {"this_property": ["r²SCAN+SOC single point with band energies (12 atoms, 64 k-points, with a search for the band edges over many further k-points): 11 s on 16 vCPUs (AMD EPYC)."]}}